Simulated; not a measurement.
{"formula": "Ga2Se3", "space_group": "Cc", "property": "point defect", "of": {"defect": "O on Se's site", "site": ["Se", "4a", 0.1342, 0.4146, 0.3631]}, "method": {"name": "HSE06 supercell at one k-point, with the atoms held where r²SCAN left them after a search in PBEsol, and corrected for its size", "program": "VASP 6.6.1, with our DFT code for the band gap and the permittivities, and pydefect 0.10.1 for the correction", "known_error": "This sort of defect wasn't checked systematically, but donors' levels deeper than 0.1 eV were 0.3 eV from measured ones on average, and anion vacancies' 0.5 eV."}, "notes": ["An electron that might trap itself beside it wasn't sought. Only the nearest neighbours are listed, so longer bonds may be left out.", "The remaining notes are on the crystal's structure and ground state.", "The gap in r²SCAN is typically 20 to 30% too narrow, by our tests."], "caution": "The crystal's structure or ground state is in some doubt; see the notes after the results.", "values": {"host_band_gap_eV": 2.11, "stable_charges": [0], "transition_levels": []}, "structure": {"cell": {"a": 6.727, "b": 11.829, "c": 6.696, "beta": 108.6}, "sites": [["Ga", "4a", 0, 0.085, 0], ["Ga", "4a", 0.032, 0.2514, 0.5036], ["Se", "4a", 0.1342, 0.4146, 0.3631], ["Se", "4a", 0.145, 0.2565, 0.8898], ["Se", "4a", 0.1617, 0.0782, 0.3849]], "relaxed_in": "r²SCAN", "starting_structure": "a measured one from the Crystallography Open Database"}, "ground_state": {"method": "r²SCAN", "program": "our DFT code", "energy_above_hull_meV_per_atom": 0, "magnetic_order": "none"}, "notes_on_the_results": {"notes": ["Charges from +2 to −2 were calculated, in a supercell of 50 atoms whose images lie 10.9 Å apart. There, at one mean-value k-point, away from Γ, VASP relaxed 19 defect structures with PBEsol, and then, with r²SCAN, the best at each charge that the defect held. A relaxation stops, often at its first step in the second functional, once it is predicted to gain under 4 meV more in the first or 8 meV in the second, and that gain is counted. One that runs out of steps may have up to 50 meV left. The size correction (after Kumagai and Oba) uses a static permittivity of 9.5 to 12.0 by axis. Of three sites it is on the one that is lowest at a charge of 0, by 0.16 and 0.23 eV in PBEsol. Its other charges were started only there, and on another site its levels may differ.", "VASP then ran HSE06 on two of the defect's structures and on the perfect cell, with the atoms held. Those are the states that were stable in r²SCAN or might become so, and the hybrid hasn't tested any other charge. The valence-band top is the perfect cell's highest level, moved by r²SCAN's step from its k-point to the true top, and the gap of 2.1 eV is HSE06's by our DFT code.", "The defect is neutral at every Fermi level, with no level found in the gap. No positive state was found to be stable in the gap. No negative state was found to be stable in the gap (though the crossing (0/−2) lies only 0.24 eV inside the conduction band).", "Counting from the valence-band top, the study from r²SCAN's energies, in the same gap, has no level in the gap.", "At a charge of 0, it has 2 Ga at 1.81 Å, where Se had 2 Ga at 2.34 Å, and lies 0.7 Å off the site.", "The remaining notes are on the crystal's structure and ground state.", "Only estimates put some other structures of this formula higher, so one may still be lower. They rest partly on a stored DFT result in VASP's r²SCAN, shifted by a fit to the scale of our DFT code's r²SCAN, and partly on a structure that a learned potential relaxed, and DFT didn't."]}, "run_times": {"this_property": ["Our DFT code, r²SCAN single point (10 atoms, 36 k-points): 5 s on 4 vCPUs (AMD EPYC 9R05).", "Our DFT code, HSE06 single point with band energies (10 atoms, 36 k-points, bands at 1 k-point): 69 s on 16 vCPUs (AMD EPYC).", "Our DFT code, r²SCAN single point with band energies (10 atoms, 80 k-points, bands at 4 k-points): 47 s on 4 vCPUs (Intel Xeon).", "Our DFT code, r²SCAN DFPT Γ-point phonons, permittivity and Born charges with their ground state (10 atoms, 4×4×4 k-mesh, 6×6×6 k-mesh for the density and further k-points of its own for the field's response): 2.1 min on 16 vCPUs (AMD EPYC).", "pydefect, finite-size charge corrections, 20 runs: 2 to 4 s each on 4 vCPUs (AMD EPYC), summing to 50 s.", "Its runs, timed or not, include those on the perfect crystal, and the semilocal search for the defect's structures."]}}